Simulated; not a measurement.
{"formula": "YCoGa", "space_group": "Pnma", "property": "surface energy and work function", "of": {"face": "(0 0 1)", "termination": "Y, with Ga at 1.37 Å beneath it as cut"}, "method": {"name": "r²SCAN on a slab", "program": "dft", "known_error": "In our r²SCAN tests on four faces of Fe and Ni, work functions were 0.25 to 1.0 eV too low, and Fe's mean surface energy matched measurement; other magnets' are untested."}, "notes": ["The slab was started in the crystal's magnetic order, and no other was tried at the face.", "The surface stress is rough: in our test on one face of a metal, it went from 0.8 to 1.9 N/m with the mesh and the thickness.", "The moments are sizes, for each element's outermost atoms, however deep those lie. Each is within a sphere whose radius is about 0.4 of its atom's shortest bond, so a change in that bond at the face changes the value by that alone.", "The cut isn't flat, but goes round some atoms.", "The cut breaks 18.8 Y–Co (2.97 to 3.54 Å), 18.8 Y–Ga (3.08 to 3.13 Å), 18.8 Y–Y (3.49 to 3.68 Å) and 6.3 Co–Ga (2.47 Å) bonds per nm², for the two new faces together.", "The slab is bare and stoichiometric. A learned potential (PET-OMat) chose its cut and starting positions, from which r²SCAN relaxed it. A reconstruction may have been missed, and no other thickness was tried.", "The remaining notes are on the crystal's structure and ground state.", "r²SCAN puts the magnetic metals Cr, Fe and Co too low in energy beside many of their compounds, so one that has been made can seem unstable, most of all where that element is among its competing phases.", "A non-collinear magnetic order, of which none was calculated, may be lower.", "r²SCAN can give a metal moments that are too large, or that the real one lacks, and can choose the wrong order."], "caution": "The crystal's structure or ground state is in some doubt; see the notes after the results.", "values": {"surface_energy_J_per_m2": 1.67, "work_function_eV": 2.45, "tensile_surface_stress_averaged_over_directions_N_per_m": 1.5, "outer_atoms_move_out_from_slab_middle_A": {"Y": -0.28}, "moment_within_spheres_of_topmost_atoms_μB": {"Co": 1.05}, "their_moment_within_spheres_in_the_crystal_μB": {"Co": 1.48}}, "structure": {"cell": {"a": 7.214, "b": 4.418, "c": 6.85}, "sites": [["Y", "4c", 0.0206, 0.25, 0.1956], ["Co", "4c", 0.3447, 0.25, 0.9285], ["Ga", "4c", 0.1938, 0.25, 0.6041]], "relaxed_in": "r²SCAN", "starting_structure": "a calculated one from the Materials Project", "slab": {"atoms": 24, "thickness_A": 13.7, "surface_cell": {"a": 4.42, "b": 7.21, "gamma": 90.0}}}, "ground_state": {"method": "r²SCAN", "program": "dft", "energy_above_hull_meV_per_atom": 52, "magnetic_order": "antiferromagnetic"}, "notes_on_the_results": {"notes": ["Another cut of this face gives 1.68 J/m².", "The remaining notes are on the crystal's structure and ground state.", "Learned potentials relaxed some other structures of this formula and put them higher, and DFT didn't calculate them, so one may still be lower."]}, "run_times": {"this_property": ["The learned potential PET-OMat, first guess at the structure, which DFT may not use (12 atoms): 7 s on 4 vCPUs (AMD EPYC).", "The learned potential PET-OMat, screening and relaxations of candidate slabs, 3 runs (at most 96 atoms): from 41 s (1 face) to 4.0 min (15 faces) on 16 vCPUs, summing to 5.8 min.", "r²SCAN relaxation in a fixed cell, 4 runs (spin-polarised, cell with vacuum, 5 steps): from 96 s (24 atoms, 54 k-points) to 2.4 min (36 atoms, 36 k-points) on 16 vCPUs (AMD EPYC), summing to 7.6 min.", "r²SCAN single point, 7 runs (spin-polarised): from 50 s (12 atoms, 936 k-points) to 2.7 min (36 atoms, 78 k-points, cell with vacuum) on 16 vCPUs (AMD EPYC), summing to 12 min.", "Together these used 6.7 vCPU-hours.", "These runs were for 4 cuts of its faces together."]}}